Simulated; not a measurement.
{"material": "amorphous Ge₂₈S₅₂Se₂₀", "nominal_atomic_percent": {"Ge": 28.0, "S": 52.0, "Se": 20.0}, "how_its_cells_were_made": "A learned potential (a NEP) cooled 6 melts of about 100 atoms (starting temperature 1200 K) at 0.7 K/ps, under 0.3 GPa, and another, PET-MAD, annealed them. VASP, in r²SCAN+rVV10 without spin, then relaxed each glass's atoms and volume at 0 K. The melts were cooled under a load, which was chosen to bring six trial glasses near their measured densities. So fast a quench leaves more disorder than a real glass has, and the composition may really crystallise or unmix.", "cell": "Number 2 of 6. One cell's values scatter about the glass's.", "atoms_in_the_cell": {"Ge": 28, "S": 52, "Se": 20}, "structure": {"method": "A learned potential's quench, last relaxed in r²SCAN+rVV10 by our DFT code.", "cubic_cell_side_angstrom": 14.353, "positions_angstrom": {"Ge": [[6.55, 1.43, 7.99], [6.55, 10.51, 3.17], [11.1, 0.79, 11.2], [9.17, 6.22, 10.17], [13.31, 5.83, 0.44], [10.78, 9.25, 10.22], [0.17, 2.18, 5.85], [13.64, 5.42, 5.11], [2.96, 2.39, 8.13], [11.89, 3.16, 13.48], [12.14, 8.34, 4.99], [4.85, 5.67, 3.19], [1.06, 4.24, 12.08], [9.09, 8.16, 12.96], [0.82, 14.14, 7.33], [11.74, 6.82, 8.01], [6.15, 12.59, 10.42], [4.72, 12.28, 13.54], [14.29, 0.87, 12.46], [6.9, 7.59, 1.1], [7.27, 13.41, 2.83], [9.88, 12.57, 10.38], [13.48, 10.41, 2.79], [2.11, 13.25, 0.01], [2.48, 4.95, 0.81], [13.96, 13.26, 2.49], [4.89, 8.33, 5.58], [1.17, 8.21, 4.31]], "S": [[10.21, 2.62, 12.11], [14.1, 8.96, 5.86], [10.72, 13.26, 12.35], [1.47, 0.43, 5.26], [13.22, 4.72, 12.4], [7.96, 0.64, 4.27], [7.21, 13.7, 7.49], [4.1, 3.4, 0.89], [7.27, 5.05, 10.15], [1.13, 10.24, 10.53], [6.98, 5.96, 2.59], [6.83, 9.28, 4.99], [8.92, 8.31, 9.4], [9.17, 1.71, 2.95], [0.27, 11.82, 4.07], [10.65, 8.2, 6.62], [13.21, 1.18, 10.55], [8.01, 11.36, 10.45], [11.25, 11.19, 9.26], [4.51, 6.97, 8.62], [3.96, 14.35, 13.76], [13.28, 1.02, 7.29], [5.57, 9.33, 1.55], [13.09, 11.76, 1.06], [7.03, 4.71, 8.15], [5.35, 12.41, 3.38], [3.06, 11.25, 0.32], [13.22, 3.31, 4.48], [9.78, 6.14, 12.3], [5.38, 8.63, 7.74], [12.94, 1.33, 14.17], [9.06, 8.13, 0.84], [5.62, 1.53, 10.05], [3.3, 3.98, 9.72], [0.73, 11.93, 7.44], [10.0, 0.19, 9.34], [2.31, 5.79, 13.09], [1.36, 4.67, 9.89], [2.15, 0.5, 8.99], [10.56, 5.12, 8.82], [13.54, 5.71, 7.33], [4.72, 6.12, 5.38], [12.54, 7.96, 9.78], [12.12, 6.41, 3.87], [6.73, 0.26, 11.21], [1.31, 0.1, 1.7], [0.4, 8.67, 2.25], [11.46, 9.85, 3.55], [4.55, 11.43, 11.46], [3.41, 6.74, 1.86], [10.64, 9.66, 12.42], [1.38, 6.02, 4.52]], "Se": [[5.38, 12.68, 8.18], [1.93, 2.12, 12.51], [8.31, 2.97, 7.64], [3.09, 9.58, 4.67], [6.88, 8.69, 12.25], [2.17, 11.52, 9.1], [1.7, 3.75, 6.68], [3.63, 7.64, 10.49], [1.38, 8.11, 9.95], [7.34, 14.34, 0.62], [8.66, 11.5, 2.85], [4.28, 3.36, 3.09], [10.55, 0.33, 1.99], [11.24, 4.42, 0.93], [6.0, 6.84, 13.4], [4.75, 2.1, 6.62], [12.32, 0.17, 3.63], [7.05, 12.25, 13.99], [0.57, 12.98, 12.58], [0.42, 4.13, 1.49]]}}, "density": {"method": "The volume that VASP's r²SCAN+rVV10 gave after the learned potential's quench.", "known_error": "It was about 4% under the measured density in 32 chalcogenide glasses and films.", "g_per_cm3": 2.97}, "thermal_conductivity": {"method": "Calculated by the harmonic theory of Allen and Feldman, in r²SCAN+rVV10 without spin, by our plane-wave PAW DFT code. That relaxed the cell's atoms again at its volume, to 0.003 eV/Å, and found its force constants by perturbation theory, at 300 eV and Γ. They were interpolated to 4×4×4 wavevectors, with the long-ranged forces of the Born charges. A mode's diffusivity sums its couplings to the others by the heat flux, and we gave that sum's delta function a Gaussian's standard deviation of 0.56 meV, which is four spacings of the lower half of the modes. The modes have Bose–Einstein statistics, and the structure is frozen at every temperature. Anharmonicity, the long free paths of sound waves, any electrons' heat and a film's interfaces are left out.", "known_error": "It usually reads low, and it failed its check on changes. For about 35 chalcogenide glasses and films at room temperature, it gave a median of about 0.75 of the measured value, and 0.6 to 1.15 for eight in ten. Most bulk selenides read about 0.7, as did Ge₂Sb₂Te₅, the best-measured film, while one laboratory's films and two Te-rich glasses mostly read high. It followed the changes among bulk Ge–Ga–Se glasses, but among like tellurides it did worse than assuming none. Other temperatures are unchecked, and many such glasses soften or crystallise below 600 K.", "at_300_k_w_per_m_k": 0.153, "along_x_y_and_z_at_300_k_w_per_m_k": [0.163, 0.156, 0.139], "by_temperature_w_per_m_k": {"100 K": 0.126, "150 K": 0.139, "200 K": 0.146, "250 K": 0.15, "300 K": 0.153, "400 K": 0.156, "500 K": 0.157, "600 K": 0.158}}, "dielectric_response": {"method": "Perturbation theory in r²SCAN+rVV10 by our DFT code, on one shifted k-point, with the ions' part from the harmonic modes at Γ. One soft mode can dominate that part in a cell.", "known_error": "These weren't checked against measurements, and defect levels in a quenched cell's gap can inflate them. In 99 chalcogenide cells the electronic constant was a median 6% above that of a method in VASP, and the static one 9%.", "electronic_dielectric_constant": 4.6, "static_dielectric_constant": 5.98, "mean_born_charges_e": {"Ge": 2.4, "S": -1.08, "Se": -0.55}}, "run_times": ["r²SCAN+rVV10 relaxation, perturbation theory with a field and Allen–Feldman sums in our DFT code (100 atoms): 746 s on 16 vCPUs (AMD EPYC)."]}